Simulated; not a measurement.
{"formula": "Hg2GeTe4", "space_group": "I-4", "property": "band gap", "method": {"name": "HSE06, without phonons or spin–orbit coupling, but for the values that name the coupling", "program": "dft", "known_error": "In our tests on 27 semiconductors to which it gave under 1 eV, HSE06 missed the measured gap by 0.2 eV on average."}, "notes": ["The change that spin–orbit coupling makes to the gap is from HSE06 made self-consistent with it.", "In our tests on 16 gaps under 4 eV, HSE06 with the coupling was 0.2 eV narrower than measured on average, and it can be 1 eV narrower in an ionic crystal.", "The remaining notes are on the crystal's structure and ground state.", "The ground state's two gaps alone don't show whether spin–orbit coupling has inverted the bands."], "structure": {"cell": {"a": 6.129, "c": 12.134}, "sites": [["Hg", "2a", 0, 0, 0], ["Hg", "2c", 0, 0.5, 0.25], ["Ge", "2b", 0, 0, 0.5], ["Te", "8g", 0.1985, 0.2653, 0.6347]], "relaxed_in": "r²SCAN+rVV10", "starting_structure": "a calculated one, made by putting other elements into a structure from the Materials Project or the Crystallography Open Database and relaxing it with the learned potential PET-OMat"}, "values": {"band_gap_eV": 0.79, "gap_type": "direct", "valence_top_at": "Γ", "conduction_bottom_at": "Γ", "least_direct_gap_eV": 0.79, "band_gap_with_spin_orbit_eV": 0.49, "least_direct_gap_with_spin_orbit_eV": 0.49}, "measured": ["Measured: band gap 0.4 eV (polycrystal, Goldsmid-Sharp estimate from the measured Seebeck maximum)."], "ground_state": {"method": "r²SCAN+rVV10", "program": "dft", "energy_above_hull_meV_per_atom": 0, "band_gap_eV": 0.43, "band_gap_with_spin_orbit_eV": 0.19, "magnetic_order": "none"}, "run_times": {"this_property": ["HSE06 single point with band energies (7 atoms, 75 k-points, bands at 3 k-points): 14 s on 16 vCPUs (AMD EPYC 9R45).", "HSE06+SOC single point (7 atoms, 75 k-points): 2.4 min on 16 vCPUs (AMD EPYC).", "HSE06+SOC single point with band energies (7 atoms, 75 k-points, bands at 3 k-points): 2.9 min on 32 vCPUs (Intel Xeon).", "Together these used 2.3 vCPU-hours."]}}